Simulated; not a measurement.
{"formula": "Cs3Ta(O2)4", "space_group": "I-42m", "property": "orbital make-up of the electronic states", "method": {"name": "r²SCAN, with Löwdin's projections of the states", "program": "our DFT code", "known_error": "In our tests on 61 crystals, our DFT code and VASP agreed within 0.05 eV on a centre and 1 point on a share nine times in ten, but another choice of orbitals often changes a share by 10 to 60% of itself, and typically moves a centre by 0.1 eV, or by 0.3 for an early metal's d and 0.7 for a metal's p."}, "notes": ["Our DFT code projects the states on free atoms' orbitals, made orthogonal by Löwdin's method, and our own script averages over energy, so counts and shares are approximate.", "A shell's centre is the mean energy of the middle 80% of its filled states, over all its element's atoms, and its marks are the means around their 10% and 90% points. Its count includes its share of the bonds, so a formally empty shell has one too.", "What a shell has below the lowest energy that is counted, as in the 2s bands of N, O and F, is left out, so its count can be short.", "Energies are from the valence-band top, and states are counted down to −12 eV, or −17 for Cs 5p. A shell may have gaps between its marks, so its centre is a mean and needn't be a level. Weight in a distant band can pull a mark far out, and the centre too.", "The shares of the highest filled and the lowest empty state are means over any states that are degenerate with them. Those within 0.3 eV can differ, since a flatter band nearby can outweigh that state.", "The rest of the states lies in shells that aren't named, such as most elements' outer s, or in no orbital, as between the atoms. Most metals' empty p shells aren't projected on, so their neighbours' counts and shares take in part of that weight.", "The empty d shell of Cs isn't projected on, so the other atoms' shares take in part of that weight.", "These states are calculated without spin–orbit coupling, which would split Cs 5p and Ta 5d.", "The remaining notes are on the crystal's structure and ground state.", "In a wide-gap oxide of Ti, V, Nb, Ta, Mo or W, the gap in r²SCAN is typically 0 to 15% below the measured edge of absorption, by our tests."], "values": {"filled_shells": {"Cs 5p": {"electrons_per_atom": 5.9, "centre_eV": -7.22, "lower_mark_eV": -7.8, "upper_mark_eV": -5.8}, "Ta 5d": {"electrons_per_atom": 2.2, "centre_eV": -3.62, "lower_mark_eV": -5.8, "upper_mark_eV": -1.4}, "O 2p": {"electrons_per_atom": 4.5, "centre_eV": -3.22, "lower_mark_eV": -5.8, "upper_mark_eV": -0.2}}, "shares_within_0.3_eV_of_the_valence_band_top_percent": {"O 2p": 97, "the rest": 3}, "shares_within_0.3_eV_of_the_conduction_band_bottom_percent": {"O 2p": 66, "Ta 5d": 2, "the rest": 32}, "shares_of_the_highest_filled_state_percent": {"O 2p": 98, "the rest": 2}, "shares_of_the_lowest_empty_state_percent": {"O 2p": 62, "the rest": 38}}, "structure": {"cell": {"a": 7.435, "c": 8.292}, "sites": [["Cs", "2a", 0, 0, 0], ["Cs", "4d", 0, 0.5, 0.25], ["Ta", "2b", 0, 0, 0.5], ["O", "8i", 0.1294, 0.1294, 0.3227], ["O", "8i", 0.1953, 0.1953, 0.4821]], "relaxed_in": "r²SCAN", "starting_structure": "a calculated one from the Materials Project"}, "ground_state": {"method": "r²SCAN", "program": "our DFT code", "energy_above_hull_meV_per_atom": 102, "magnetic_order": "none"}, "notes_on_the_results": {"notes": ["The highest energy at which Cs 5p holds most of the states is −6.68 eV, and the next band begins 0.60 eV above that."]}, "run_times": {"this_property": ["Our DFT code, r²SCAN single point with density of states (12 atoms, 5×5×5 k-mesh, 11×11×11 k-mesh for the density of states): 19 s on 16 vCPUs (AMD EPYC)."]}}